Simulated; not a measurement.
{"formula": "Y2GaTe", "space_group": "Cmcm", "property": "electric field gradients and quadrupole couplings", "method": {"name": "r²SCAN+rVV10", "program": "dft", "known_error": "In our tests on 74 crystals, none a known magnet or with a U, 83 quadrupole couplings lay typically 10% from the measured ones, but small ones can be far off, and in four salts with nearly degenerate d orbitals Fe's Mössbauer splittings were mostly 1.6 to 3 times too large."}, "notes": ["The gradients are for atoms at rest. Vzz is the tensor's principal value of largest size. A coupling is the size of eQVzz/h, for the isotope's tabulated quadrupole moment Q (Stone, IAEA, INDC(NDS)-0833, 2021). A site's number counts its element's sites in the structure's order.", "Spin–orbit coupling is left out, which can move the gradients at and beside Te. In our tests it moved some heavy elements' by next to nothing, and Bi's in Bi₂Se₃ by over half.", "The gradients are those of the magnetic state, whose order, uneven filling of the orbitals or slight distortion can give a site a gradient or an asymmetry that the structure's symmetry forbids. Where it makes a site's atoms differ, the largest is given. An NQR line leaves out the hyperfine field of that order, which would split it."], "caution": "Some of these results are doubtful; see the notes after them.", "structure": {"cell": {"a": 4.343, "b": 23.221, "c": 4.157}, "sites": [["Y", "4c", 0, 0.0613, 0.25], ["Y", "4c", 0, 0.334, 0.25], ["Ga", "4c", 0, 0.4632, 0.25], ["Te", "4c", 0, 0.1941, 0.25]], "relaxed_in": "r²SCAN+rVV10", "starting_structure": "a calculated one from the Alexandria database"}, "values": {"sites": {"Y1": {"Vzz_1e21_V_per_m2": 2.86, "asymmetry": 0.42}, "Y2": {"Vzz_1e21_V_per_m2": -0.83, "asymmetry": 0.84}, "Ga": {"Vzz_1e21_V_per_m2": -3.93, "asymmetry": 0.83, "Vzz_axis": "along a", "isotope": "69Ga", "quadrupole_coupling_size_MHz": 16.3, "highest_NQR_line_MHz": 9.01}, "Te": {"Vzz_1e21_V_per_m2": -1.38, "asymmetry": 0.18}}}, "ground_state": {"method": "r²SCAN+rVV10", "program": "dft", "energy_above_hull_meV_per_atom": 3, "magnetic_order": "ferromagnetic", "kind_of_order_is_decided_in_this_method": false}, "notes_on_the_results": {"notes": ["By Löwdin's projections, Ga's p orbital along the axis of Vzz holds 0.95 electrons, and the two across it 0.82 each on average. These counts move charge from anions to cations, so they compare only between sites with like neighbours, and to about 0.03 electron. In our tests an imbalance of under 0.2 electron followed the gradient poorly.", "At Y1, Y2 and Te, a coarser mesh of k-points may change the gradient by up to a quarter, or by 0.04 × 10²¹ V/m² where it is small.", "Where the asymmetry is near 1, Vzz's sign and axis say little.", "The remaining notes are on the crystal's structure and ground state.", "DFT often gives a metal weak moments that the real one lacks, so this one's may not be real."]}, "run_times": {"this_property": ["r²SCAN+rVV10 single point with electric field gradients, 2 runs (8 atoms, spin-polarised): 52 s (880 k-points) and 1.8 min (1,920 k-points) on 16 vCPUs (AMD EPYC).", "r²SCAN+rVV10 single point (8 atoms, 480 k-points, spin-polarised): 47 s on 16 vCPUs (AMD EPYC).", "Together these used 55 vCPU-minutes."]}}